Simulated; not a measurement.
{"formula": "VCuZn3", "space_group": "C2/m", "property": "orbital make-up of the electronic states", "method": {"name": "r²SCAN, with Löwdin's projections of the states", "program": "our DFT code", "known_error": "In our tests on 61 crystals, our DFT code and VASP agreed within 0.05 eV on a centre and 1 point on a share nine times in ten, but another choice of orbitals often changes a share by 10 to 60% of itself, and typically moves a centre by 0.1 eV, or by 0.3 for an early metal's d and 0.7 for a metal's p."}, "notes": ["Our DFT code projects the states on free atoms' orbitals, made orthogonal by Löwdin's method, and our own script averages over energy, so counts and shares are approximate.", "A shell's centre is the mean energy of the middle 80% of its filled states, over all its element's atoms, and its marks are the means around their 10% and 90% points. Its count includes its share of the bonds, so a formally empty shell has one too.", "In our tests against measurement (in arXiv:1505.05245 and arXiv:2007.11150), r²SCAN put the d states of Zn and Cd 1.6 to 3.2 eV too high.", "Energies are from the Fermi level, and states are counted down to −12 eV, or −17 for V 3d and Zn 3d. A shell may have gaps between its marks, so its centre is a mean and needn't be a level. Weight in a distant band can pull a mark far out, and the centre too.", "Densities of states are of both spins, and are converged to about 5%, except beside narrow peaks and in dips. Those at the Fermi level are averaged over about 0.1 eV, so beside a steep edge they take in its tail."], "caution": "Some of these results are doubtful; see the notes after them.", "structure": {"cell": {"a": 15.318, "b": 3.126, "c": 5.726, "beta": 101.07}, "sites": [["V", "4i", 0.2054, 0, 0.3616], ["Cu", "4i", 0.4001, 0, 0.9522], ["Zn", "4i", 0.003, 0, 0.2366], ["Zn", "4i", 0.1957, 0, 0.858], ["Zn", "4i", 0.4015, 0, 0.4517]], "relaxed_in": "r²SCAN", "starting_structure": "a calculated one from the Alexandria database"}, "values": {"filled_shells": {"V 3d": {"electrons_per_atom": 4.2, "centre_eV": -1.45, "lower_mark_eV": -3.9, "upper_mark_eV": -0.4}, "Cu 3d": {"electrons_per_atom": 9.8, "centre_eV": -3.42, "lower_mark_eV": -4.3, "upper_mark_eV": -2.5}, "Zn 3d": {"electrons_per_atom": 10.0, "centre_eV": -7.74, "lower_mark_eV": -8.3, "upper_mark_eV": -7.2}}, "states_at_the_fermi_level_per_eV_per_atom": 0.38, "mean_states_per_eV_per_atom_in_ranges_from_the_fermi_level": {"−1.5 to 0 eV": 0.56, "−0.3 to 0 eV": 0.43, "0 to 0.3 eV": 0.38, "0 to 1.5 eV": 0.39}, "shares_at_the_fermi_level_percent": {"V 3d": 49, "Cu 3d": 5, "Zn 3d": 2, "the rest": 44}, "states_at_the_fermi_level_per_eV_per_atom_of_its_element": {"V 3d": 0.93, "Cu 3d": 0.095, "Zn 3d": 0.01}}, "ground_state": {"method": "r²SCAN", "program": "our DFT code", "energy_above_hull_meV_per_atom": 110, "magnetic_order": "antiferromagnetic"}, "notes_on_the_results": {"notes": ["Within 1.5 eV of the Fermi level the density of states, per eV and atom and averaged over about 0.1 eV, is highest (0.69) at −1.00 eV. Within 1.5 eV of the Fermi level it is lowest (0.24) at +0.60 eV.", "The rest of the states lies in shells that aren't named, such as most elements' outer s, or in no orbital, as between the atoms. At the Fermi level it is so large that the named shells are a poor description. Most metals' empty p shells aren't projected on, so their neighbours' counts and shares take in part of that weight.", "The remaining notes are on the crystal's structure and ground state.", "Only some starts reach its moments, and DFT often gives such a metal moments that the real one lacks, so this one's may not be real."]}, "run_times": {"this_property": ["Our DFT code, r²SCAN single point with density of states (20 atoms, 12×12×12 k-mesh, 21×21×21 k-mesh for the density of states, spin-polarised): 31 min on 16 vCPUs (Intel Xeon)."]}}